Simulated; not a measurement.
{"defect": "a vacancy of O", "passivant": "2 F", "place": "5.2 Å into the amorphous Al₂O₃ from interface 1, bixbyite In₂O₃(001) under amorphous Al₂O₃", "stack": "amorphous Al₂O₃ on bixbyite In₂O₃(001)", "series": ["the passivants of one O vacancy (at O181, a vacancy of O) in a stack of amorphous Al₂O₃ on bixbyite In₂O₃(001), by the passivant", "2 F at the O vacancy of amorphous Al₂O₃ in a stack of amorphous Al₂O₃ on bixbyite In₂O₃(001), by its depth at interface 1, bixbyite In₂O₃(001) under amorphous Al₂O₃"], "model": "The clean cell has 230 atoms and is 10.2 × 10.2 Å in the plane. It repeats 15 Å of bixbyite In₂O₃ and 12 Å of amorphous Al₂O₃, with no vacuum. The periodic stack has 15 Å of bixbyite In₂O₃(001), at its own lattice, and 12 Å of amorphous Al₂O₃, with two abrupt interfaces and no hydrogen. The glass was melted and quenched between the crystal's faces, with springs to keep the crystal whole, on the learned potential NEP89, and then annealed on the learned potential PET-MAD, while a restraint kept the layers from polarising along the normal. This one was chosen from 8 that r²SCAN relaxed, by their energies, gaps, built-in fields and odd coordinations. r²SCAN aged it by keeping whichever of 140 local disturbances lowered it, and relaxed its atoms and its period. It is one model of many possible local structures. The disorder of so small a cell leaves a built-in field of about 0.5 V/nm in the film, in HSE06, which shifts its levels with depth.", "method": "Plane-wave PAW DFT in our DFT code, with waves that fade out about a cutoff of 510 eV and end at 561, the one k-point (¼, ¼, ¼) and 0.01 eV of Gaussian smearing. The meta-GGA r²SCAN and the screened hybrid HSE06 each relaxed all the atoms, at a fixed lattice. The learned potential PET-MAD, which knows no charge, relaxed 58 starts of the bare defect and 58 with the passivant, and proposed their forms. Rough neutral single points, and then the relaxed states' orbitals, suggested which charges could be stable with the Fermi level between about -0.2 and 4.2 eV on HSE06's scale below. No charge past ±4 was tried, nor past ±2 in a cell that differs from the clean one only by an O atom or an added H. r²SCAN relaxed the likeliest forms, and any that were built by rule, with the charge +2, +1 or 0 when bare and 0 with the passivant. In each charge that the bare defect or the passivated one held, it also relaxed any new form among the lowest two that another learned potential found from those forms and 32 or more distortions. For the bare and the passivated defect that search had two rounds, whose starts and forms are counted together, repeats included. The second had more and other distortions, and handed up to twice as many forms to r²SCAN. In the end, in the model of the images, one Gaussian and its dipole were replaced, unless that gave a lower energy, by three Gaussian charges of either sign, at the defect's centre and 4 Å above and below it, which add up to its own and are fitted to the far atoms' potential. The forms were then ranked again. HSE06 relaxed the lowest of them, and further starts. Each charge's lowest state was then solved again with a free spin and a search for lower electronic states. A charge counts only if it stays at the defect, and its periodic images are removed by this study's own solution of Komsa and Pasquarello's model for layered dielectrics. The single points are only of the charges that HSE06 holds. So small a cell can't show a shallow level. A layer's band edges are calculated apart, in the same functional on a k-mesh, and lined up by the potential at its inner atoms. They are the bulk material's, and lack a thin layer's confinement, though a monolayer's are those of the lone sheet. A crystal's have r²SCAN's shift from spin–orbit coupling, which nothing else has, and a glass's lie in the tails of its bands. No energy has vibrations or temperature.", "known_errors": "Against 10 measured activation energies of H₂'s reaction with dangling bonds and of the H's loss, with zero-point terms, HSE06 was 0.35 eV off on average (16% of their size). That missed our marks, but beat predicting no change between like cases. The others' mean misses were: HISS 0.36 eV (17%), r²SCAN 0.39 eV (18%). At the Si and Ge of a channel, its barriers counted from H₂ in the gas were on average 0.33 eV too low (21%), and its energies to free an H atom 0.48 eV too high (18%). Some of the measured barriers count from H₂ dissolved in the oxide, which could move that first error by 0.1 eV (6%) either way. Those are all in Si, SiGe, SiC or SiO₂, and no other material's, passivant's or step's energy was checked. r²SCAN's anharmonic X–H stretches were on average 2.6% from 12 measured ones, some of them on free surfaces. That failed our check, as it did no better between like cases than predicting no change. Against 10 measured levels of dangling bonds at Si and SiC under SiO₂, HSE06 was 0.58 eV off on average (28% of the gap). That failed our check, as it did no better between like cases than predicting no change. On Si its +1/0 levels were on average 0.31 eV too low (28%), and its 0/−1 levels 0.13 eV too high (12%). On SiC those of a C adatom over a second-layer C, which may not be the measured centre, were 2.01 eV too high (62%). Against 46 measured levels of main-group defects in bulk crystals, placed in the middle of such stacks' channels, HSE06 gave a value for 43, and was 0.13 eV off on average (7% of the gap). That missed our marks, but beat predicting no change between like cases. Against 24 measured levels of transition metals placed likewise, HSE06 was 0.18 eV off on average (13% of the gap). That passed our check. Against 9 measured levels in insulators, which are less surely assigned, HSE06 gave a value for 7, and was 0.54 eV off on average (8% of the insulator's calculated gap), mostly too low. That missed our marks, but beat predicting no change between like cases. Against 36 measured valence offsets at insulators, HSE06 was 0.73 eV off on average (36% of their size), mostly too low. That missed our marks, but beat predicting no change between like cases. HSE06's isotropic hyperfine couplings were a median of 22% from 9 measured ones. That missed our marks, but beat predicting no change between like cases. A 4×4 k-mesh moved r²SCAN's formation energies of seven defects by up to 0.03 eV (about 1%) in a stack on Si that is 12 Å wide, and a Si vacancy's by 0.18 eV (about 5%) in one of 11 Å. The search for forms had one round unless the method says two, and it can miss a lower one, above all in a glass. After one round, a harder search put some charge over 0.1 eV lower in r²SCAN in 18 of 70 random defects, by 0.55 eV on average (19% of those formation energies) and up to 1.3. After two, a third round did so in 8 of 50 others, by 0.47 eV on average (23% of those formation energies) and up to 1.0. A state with fewer than two unpaired electrons had our DFT code's light search for lower electronic states, and its standard one lowered none of 180 such states. In 139 defects, VASP's r²SCAN levels on the same structures differed by 0.02 eV on average (0.8% of the first layer's HSE06 gap). In 73 cases drawn at random, a wider search from another seed found a passivated form over 0.1 eV lower in r²SCAN for 21, by up to 3.44 eV (74% of its binding energy). In 69 cases, VASP's r²SCAN binding energy on the same structures differed by 0.03 eV on average (0.5%).", "notes": ["The lone interstitial: In HSE06's charge −1 it brings the new bonds In3–O212, Al128–F231, Al133–O230, Al139–O204, Al155–O221 and Al164–F231. Charge +1 is lower in part of the gap, with holes in a new bond between two of the stack's anions beside the F.", "Where a charge has rebonded, that goes into its binding and reaction energies too.", "Bare: In HSE06's charge +1 every held start rebonded, so that the defect left the site at which it was made, or spread into the glass. A level to a charge that stayed includes that rearrangement, which needn't be undone when the carrier returns.", "Bare: In r²SCAN charge +2 lies 2.63 eV lower, by its relaxation alone, once the defect has moved to a site nearby, which isn't counted here.", "Bare: No vacancy was annealed. An ionic glass can close up around an ionised one, so charge +2 may reach lower forms, which would raise its levels. In two bulk cells of amorphous IGZO, anneals gained 0.5 to 0.9 eV, though much of that may have been the glass's own ageing.", "Bare: The defect may have further levels in its own layer's wider gap, since a charge whose orbital lies in the bands of bixbyite In₂O₃ can't be kept on it here.", "Bare: At a level outside the gap of bixbyite In₂O₃, one of the two charges would in time give its carrier to those bands. It stays at the defect here, since this thin cell's gap is wider or its own atoms hold it.", "With the passivant: No other charge was run, as no form had an orbital at the defect that could take one in that range. This cell can't show a shallow level.", "With the passivant: The defect may have further levels in its own layer's wider gap, since a charge whose orbital lies in the bands of bixbyite In₂O₃ can't be kept on it here.", "Bare: In a separate study of the same states, a cell of twice the area moved HSE06's level +2/+1 by +0.70 eV (27% of the gap). So the levels aren't converged to better than that."], "conventions": "Edges, levels and orbitals count from each functional's own valence edge of bixbyite In₂O₃, where that layer comes nearest to the bare defect, though a lone interstitial inside that layer counts from the edge at its own place. A built-in field makes that edge vary with depth, which moves any energy that changes the charge. A binding energy is what it takes to remove the passivant, and a reaction energy is negative where passivation gives energy off. An energy at an edge or at mid-gap has the Fermi level there in bixbyite In₂O₃, and each defect in its lowest held charge. Atoms keep their numbers in the clean stack, added ones follow those, and z runs across the layers. Each near atom is at its periodic image nearest the defect, so a bond may cross the cell's edge. An IAO charge is an atom's charge in our DFT code's intrinsic atomic orbitals.", "band_edges_eV": {"HSE06": {"bixbyite In₂O₃": {"valence": 0.0, "conduction": 2.6}, "amorphous Al₂O₃": {"valence": 0.04, "conduction": 5.48}}, "HISS": {"bixbyite In₂O₃": {"valence": 0.0, "conduction": 3.55}, "amorphous Al₂O₃": {"valence": -0.04, "conduction": 6.47}}, "TASK": {"bixbyite In₂O₃": {"valence": 0.0, "conduction": 2.67}, "amorphous Al₂O₃": {"valence": 0.1, "conduction": 6.22}}, "r²SCAN": {"bixbyite In₂O₃": {"valence": 0.0, "conduction": 1.67}, "amorphous Al₂O₃": {"valence": 0.15, "conduction": 4.53}}, "G₀W₀ from HSE06, in the bulk crystal, on HSE06's scale, with no like correction to the defect's levels": {"known_error": "G₀W₀'s edges aren't shown to be better than the hybrids'.", "bixbyite In₂O₃": {"valence": -0.86, "conduction": 2.54}}}, "binding_energy_eV": {"against 2 free F atoms": {"with both in charge 0": {"HSE06": 11.74, "HISS": 12.31, "r²SCAN": 12.41}, "at the valence edge": {"HSE06": 5.59, "r²SCAN": 8.01}, "at mid-gap": {"HSE06": 8.19, "HISS": 8.37, "r²SCAN": 9.68}, "at the conduction edge": {"HSE06": 10.31, "HISS": 11.09, "r²SCAN": 11.34}}, "against 2 separate atoms of interstitial F, as found at one place 5.2 Å into the amorphous Al₂O₃": {"at the conduction edge, with that as the fluoride ion": {"HSE06": 3.27}}}, "reaction_energy_at_mid-gap_eV": {"exchanging atoms with F₂ molecules": {"HSE06": -6.64, "HISS": -7.08, "r²SCAN": -7.96}}, "effect on the gap of bixbyite In₂O₃": {"bare, it has a deep level in the gap, with a charge that has rebonded; with the passivant, it is neutral across the gap": ["HSE06", "HISS"], "bare, it has the charge +2 across the gap, as a fixed charge or an ionised donor; with the passivant, it is neutral across the gap": ["r²SCAN"]}, "lowest_held_charges_as_the_Fermi_level_rises_through_that_gap": {"bare": {"HSE06": ["+2", "+1"], "HISS": ["+2", "+1"], "TASK": ["+2", "+1"], "r²SCAN": ["+2"]}, "passivated": {"HSE06": ["0"], "HISS": ["0"], "r²SCAN": ["0"]}}, "charge_transition_levels_eV": {"bare": {"+1/0": {"HSE06": 4.03, "HISS": 4.77, "TASK": 3.57}}, "passivated": "No deep level was found."}, "agreement_of_the_functionals": {"spread_of_the_binding_energy_at_mid-gap": "1.49 eV, or 18% of HSE06's binding energy", "all_give_the_reaction_with_the_elements_one_sign": true, "all_give_one_effect_on_the_gap": false}, "bare_at_mid-gap_in_HSE06": [{"charge": "+2", "net_spin_moment_mu_B": 0, "atoms": [{"atom": "Al136", "bonds_angstrom": {"O120": 1.716, "O184": 1.764, "O197": 1.784, "O199": 1.887}, "bond_angles_degrees": [87.5, 90.4, 105.2, 116.2, 120.7, 121.4], "iao_charge": 1.4, "iao_charge_in_the_clean_stack": 1.37}, {"atom": "Al158", "bonds_angstrom": {"O196": 1.748, "O178": 1.795, "O183": 1.804, "O119": 1.904}, "bond_angles_degrees": [79.2, 84.6, 108.7, 117.6, 126.1, 137.5], "iao_charge": 1.37, "iao_charge_in_the_clean_stack": 1.36}, {"atom": "Al163", "bonds_angstrom": {"O182": 1.684, "O229": 1.747, "O200": 1.786, "O195": 1.865}, "bond_angles_degrees": [86.6, 104.4, 109.0, 109.3, 120.1, 128.1], "iao_charge": 1.38, "iao_charge_in_the_clean_stack": 1.35}, {"atom": "Al142", "bonds_angstrom": {"O112": 1.726, "O175": 1.761, "O177": 1.801, "O109": 1.891}, "bond_angles_degrees": [82.8, 90.3, 105.0, 105.4, 118.9, 135.8], "iao_charge": 1.29, "iao_charge_in_the_clean_stack": 1.31}, {"atom": "O195", "bonds_angstrom": {"Al122": 1.828, "Al145": 1.862, "Al163": 1.865}, "bond_angles_degrees": [85.0, 113.3, 122.8], "iao_charge": -0.88, "iao_charge_in_the_clean_stack": -0.89}], "distances_across_the_defect_angstrom": {"Al136–Al158": 3.85, "Al136–Al163": 4.91, "Al158–Al163": 5.14}, "new_bonds_angstrom": {"O109–Al142": 1.89, "O116–Al160": 2.17, "O119–Al158": 1.9, "Al136–O199": 1.89, "Al153–O215": 2.01, "Al163–O195": 1.87}, "broken_bonds_angstrom": {"Al142–O195": 2.75}, "largest_move_of_a_host_atom_angstrom": {"within 5 Å": 1.27, "beyond": 0.66}, "included_correction_for_periodic_images_eV": 0.44}], "passivated_in_HSE06": [{"charge": "0", "net_spin_moment_mu_B": 0, "atoms": [{"atom": "F231", "bonds_angstrom": {"Al136": 1.819, "Al158": 1.854}, "bond_angles_degrees": [118.6], "iao_charge": -0.47}, {"atom": "F232", "bonds_angstrom": {"Al163": 1.814, "Al153": 1.938}, "bond_angles_degrees": [122.6], "iao_charge": -0.48}, {"atom": "Al136", "bonds_angstrom": {"O120": 1.742, "O197": 1.785, "O184": 1.787, "F231": 1.819, "O199": 2.237}, "iao_charge": 1.39, "iao_charge_in_the_clean_stack": 1.37}, {"atom": "Al158", "bonds_angstrom": {"O196": 1.717, "O183": 1.802, "O178": 1.816, "F231": 1.854}, "bond_angles_degrees": [92.7, 99.3, 107.1, 110.3, 113.2, 128.3], "iao_charge": 1.39, "iao_charge_in_the_clean_stack": 1.36}, {"atom": "Al163", "bonds_angstrom": {"O182": 1.715, "O229": 1.805, "F232": 1.814, "O200": 1.817, "O215": 2.15}, "iao_charge": 1.37, "iao_charge_in_the_clean_stack": 1.35}, {"atom": "Al133", "bonds_angstrom": {"O210": 1.873, "O217": 1.875, "O180": 1.893, "O221": 1.965, "O165": 1.976, "O230": 2.115}, "iao_charge": 1.32, "iao_charge_in_the_clean_stack": 1.32}, {"atom": "O196", "bonds_angstrom": {"Al158": 1.717, "Al128": 1.866, "Al150": 2.07}, "bond_angles_degrees": [86.6, 118.9, 154.1], "iao_charge": -0.9, "iao_charge_in_the_clean_stack": -0.88}, {"atom": "Al150", "bonds_angstrom": {"O204": 1.798, "O222": 1.824, "O198": 1.846, "O210": 1.849, "O196": 2.07}, "iao_charge": 1.28, "iao_charge_in_the_clean_stack": 1.28}], "distances_across_the_defect_angstrom": {"Al136–Al158": 3.16, "Al158–Al163": 3.41, "Al136–Al163": 3.78}, "new_bonds_angstrom": {"Al133–O230": 2.11, "Al136–O199": 2.24, "Al136–F231": 1.82, "Al153–F232": 1.94, "Al158–F231": 1.85, "Al163–F232": 1.81}, "broken_bonds_angstrom": {"Al133–O196": 2.98, "Al150–O165": 2.46}, "largest_move_of_a_host_atom_angstrom": {"within 5 Å": 0.41, "beyond": 0.52}, "included_correction_for_periodic_images_eV": 0.0, "near_atoms_angstrom": {"F231": [0.6, -0.67, -0.17], "F232": [-0.98, 0.12], "Al158": [1.16, 0.95, -0.88], "Al163": [-1.07, -0.21, 1.43], "O183": [-0.19, 1.23, -2.04], "O229": [0.12, 0.73, 2.4], "Al136": [0.93, -2.19, -1.1], "O215": [-2.39, -1.11, -0.01], "Al153": [-1.99, 0.92, -1.53], "O196": [1.8, 2.03, 0.29], "O200": [-0.9, -1.97, 1.83], "O178": [2.57, 0.19, -1.73], "O120": [0.78, -1.52, -2.7], "Al157": [1.82, 0.24], "O182": [-2.57, 0.29, 2.09], "O184": [-0.39, -3.27, -0.56], "O222": [3.08, -0.2, 1.39], "O197": [2.55, -2.39, -0.38], "O170": [-3.39, 1.28, -0.45], "Al141": [-3.77, -0.01, 0.8], "Al150": [3.58, 1.55, 1.22], "Al128": [1.72, 3.49, 1.45], "O204": [2.55, 2.06, 2.6], "O191": [-2.83, 3.08, 1.55], "O210": [4.22, 2.01, -0.45], "O199": [1.5, -4.15, -2.03], "O221": [2.31, 4.55, 0.07], "O198": [-4.79, 1.36, 1.67], "O180": [3.14, 3.71, -2.56], "Al133": [3.9, 3.82], "O230": [-4.15, 3.9, -0.91], "O165": [4.51, 3.82], "O217": [4.28, -4.54, -1.18]}}], "higher_forms_with_the_passivant": {"charge 0": {"r²SCAN": [{"eV_higher": 1.19, "net_spin_moment_mu_B": 0, "new_bonds_angstrom": {"Al122–F232": 1.89, "Al133–O230": 2.26, "Al136–F231": 1.79, "Al158–F231": 1.8, "Al163–F232": 1.75}, "broken_bonds_angstrom": {"Al133–O196": 2.89}}]}}, "run_times": ["r²SCAN relaxation in our DFT code, 41 runs (229 to 231 atoms): 50 to 1,258 s each on 16 vCPUs (AMD EPYC, Intel Xeon).", "search of the defect's forms with the learned potential PET-MAD, 6 runs (229 to 231 atoms): 191 to 614 s each on 16 vCPUs (AMD EPYC, Intel Xeon).", "r²SCAN single point with a search for lower states in our DFT code, 7 runs (229 to 231 atoms): 100 to 168 s each on 16 vCPUs (AMD EPYC, Intel Xeon).", "r²SCAN rough single points on the proposed forms in our DFT code, 13 runs (229 to 231 atoms): 37 to 177 s each on 16 vCPUs (AMD EPYC, Intel Xeon).", "relaxations with a learned potential, and not DFT, 10 runs (229 to 231 atoms): 7 to 28 s each on one shared H100.", "HSE06 relaxation in our DFT code (230 atoms): 186 s on 16 vCPUs (AMD EPYC).", "HSE06 single point with a search for lower states in our DFT code (230 atoms): 371 s on 32 vCPUs (AMD EPYC).", "HSE06 relaxation in our DFT code, 10 runs (229 to 231 atoms): 12 to 32 s each on one H200.", "HSE06 single point with a search for lower states in our DFT code, 7 runs (229 to 231 atoms): 26 to 43 s each on one H200.", "HISS single point with a search for lower states in our DFT code, 4 runs (229 to 231 atoms): 40 to 56 s each on one H200.", "HISS single point with a search for lower states in our DFT code (230 atoms): 462 s on 32 vCPUs (AMD EPYC).", "TASK single point with a search for lower states in our DFT code, 4 runs (229 to 230 atoms): 89 to 226 s each on 16 vCPUs (AMD EPYC, Intel Xeon)."]}